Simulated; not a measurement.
{"formula": "Y8GeP3Te4", "space_group": "R-3m", "property": "relaxed structure and formation energy", "method": {"name": "r²SCAN+rVV10", "program": "dft"}, "notes": ["A learned potential took the relaxation's first steps, and DFT finished it. No distortion of lower symmetry was looked for, except any that an order of spins or orbitals brings, so the crystal may be unstable against one.", "The values with spin–orbit coupling rest on a further run, with no atom moved. All the others leave it out.", "The hull is built from a list of measured and predicted phases of these elements, in the same method. Most of those were relaxed by a learned potential and then loosely by DFT, which in a few left the potential's cell as it was.", "In our tests the cohesive energies of 22 transition metals missed by 0.4 eV per atom on average, and a compound carries its elements' errors in proportion.", "The states at the Fermi level are averaged over about 0.1 eV.", "A label such as Y1 counts that element's sites, in the structure's order.", "Our list of phases has no other structure of this formula, so none was compared."], "values": {"formation_energy_eV_per_atom": -1.729, "energy_above_hull_meV_per_atom": 9, "cohesive_energy_eV_per_atom": 5.45, "band_gap_eV": 0.0, "states_at_fermi_level_per_eV_per_atom": 0.34, "unenhanced_sommerfeld_coefficient_mJ_per_K2_per_mol_of_atoms": 0.8, "density_g_per_cm3": 5.52, "volume_Å3_per_atom": 26.07, "magnetic_order": "none", "formation_energy_with_spin_orbit_eV_per_atom": -1.725, "band_gap_with_spin_orbit_eV": 0.0, "states_at_fermi_level_with_spin_orbit_per_eV_per_atom": 0.34, "dimensions_of_bonding": 3, "is_polar": false, "nearest_neighbours_Å": {"Y–P": 2.82, "Y–Ge": 2.84, "Y–Te": 3.11}, "neighbours": {"Y1": "3 P at 2.82 Å and 3 Te at 3.13 Å [YP₃Te₃ octahedron, angles 83 to 95°]", "Y2": "2 P at 2.82 Å, 1 Ge at 2.84 Å and 3 Te (1 at 3.11 and 2 at 3.12 Å)", "Ge": "6 Y at 2.84 Å [octahedron, angles 86 to 94°]", "P": "6 Y at 2.82 Å", "Te1": "6 Y at 3.11 Å", "Te2": "6 Y (4 at 3.12 and 2 at 3.13 Å)"}, "shortest_distances_of_other_pairs_Å": {"Y–Y": 3.83}, "lowest_mixture_of_other_formulas": [{"formula": "Y2PTe", "space_group": "P6_3/mmc", "share_of_atoms": 0.667, "formation_energy_eV_per_atom": -1.838, "structure_is_by_analogy": true}, {"formula": "Y8Ge3PTe4", "space_group": "R-3m", "share_of_atoms": 0.333, "formation_energy_eV_per_atom": -1.539, "structure_is_from": "Alexandria"}], "energy_above_that_mixture_meV_per_atom": 9}, "structure": {"cell": {"a": 8.277, "c": 21.089}, "sites": [["Y", "6c", 0, 0, 0.2627], ["Y", "18h", 0.1659, 0.8341, 0.5951], ["Ge", "3a", 0, 0, 0], ["P", "9e", 0.5, 0, 0], ["Te", "3b", 0, 0, 0.5], ["Te", "9d", 0.5, 0, 0.5]], "relaxed_in": "r²SCAN+rVV10", "before_relaxation": {"source": "a calculated one from the Alexandria database", "space_group": "R-3m", "cell": {"a": 8.316, "c": 21.196}, "sites": [["Y", "6c", 0, 0, 0.2631], ["Y", "18h", 0.1654, 0.8346, 0.5953], ["Ge", "3a", 0, 0, 0], ["P", "9e", 0.5, 0, 0], ["Te", "3b", 0, 0, 0.5], ["Te", "9d", 0.5, 0, 0.5]]}}, "notes_on_the_results": {"notes": ["Through its 3 P and 3 Te, Y1 shares edges with 12 Y, and corners with 6 Y (Y–P/Te–Y 180°). Through its 2 P and 3 Te, Y2 shares edges with 8 Y, and corners with 9 Y (Y–P/Te–Y 83 to 180°). That count leaves out Ge.", "The formation energy is relative to hcp Y (ferromagnetic in r²SCAN+rVV10, unlike the real metal; the moments lower that metal by about 40 meV per Y atom), diamond Ge, black P (measured enthalpies usually start from red P or else from white P, which lies higher) and trigonal Te.", "The relaxed crystal is itself among the listed phases, one from Alexandria.", "No lower state came from starting with parallel spins."], "on_the_method": {"known_error": "On compounds with a large volume per atom in our tests, it missed measured formation enthalpies by 0.06 eV per atom and volumes by 1.7% on average. Its competing phases and elements may have used any of our builds. Put on one zero, their energies agreed within 0.13 meV per atom in nine of ten, but about one magnetic run in fifty ended in another state."}}, "run_times": {"relaxation_and_ground_state": ["The learned potential PET-MAD, first guess at the structure, which DFT may not use (16 atoms): 17 s on 4 vCPUs (AMD EPYC).", "r²SCAN+rVV10 single point, 2 runs (16 atoms): 15 s (108 k-points, light settings) and 18 s (3×3×3 k-mesh, spin-polarised) on 4 vCPUs (AMD EPYC).", "r²SCAN+rVV10 single point, 3 runs (16 atoms): from 8 s (108 k-points, spin-polarised, light settings) to 18 s (8×8×8 k-mesh) on 16 vCPUs (AMD EPYC), summing to 40 s.", "r²SCAN+rVV10 relaxation (16 atoms, 98 k-points, 5 steps): 12 s on 16 vCPUs (AMD EPYC).", "r²SCAN+rVV10 single point with band energies (16 atoms, 5×5×5 k-mesh, bands at 65 k-points): 16 s on 16 vCPUs (AMD EPYC).", "r²SCAN+rVV10 single point with density of states (16 atoms, 4×4×4 k-mesh, 8×8×8 k-mesh for the density of states): 12 s on 16 vCPUs (AMD EPYC).", "r²SCAN+rVV10+SOC single point with density of states (16 atoms, 4×4×4 k-mesh, 8×8×8 k-mesh for the density of states): 39 s on 16 vCPUs (AMD EPYC).", "Together these used 35 vCPU-minutes."]}}